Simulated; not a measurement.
{"formula": "C6H14Cl6N2Pt", "space_group": "R-3m", "property": "spin–orbit splittings at the band edges", "method": {"name": "r²SCAN with spin–orbit coupling", "program": "dft", "known_error": "In our tests on 11 semiconductors with no atom heavier than tellurium, r²SCAN's split-off energies were typically 5% under the measured ones (in Carrier and Wei, arXiv:cond-mat/0403409), while its gaps are usually too narrow, and its spin splittings have had only one test against measurement (Sakano et al., arXiv:1205.3005)."}, "notes": ["The bands, and so the gap, were made self-consistent with spin–orbit coupling, with no atom moved.", "The crystal has an inversion, which with time reversal keeps every level twofold, so no band's spins are split.", "Coordinates of k are in the reciprocal axes of the conventional cell.", "The remaining notes are on the crystal's structure and ground state.", "In a crystal of molecules, the gap in r²SCAN+rVV10 was typically 35 to 45% narrower than by G₀W₀ in our tests.", "With spin–orbit coupling a gap in r²SCAN+rVV10 is usually too narrow, so it needn't be nearer the real one than the gap without."], "caution": "Some of these results are doubtful; see the notes after them.", "values": {"r²SCAN_gap_without_the_coupling_eV": 2.24, "r²SCAN_gap_with_the_coupling_eV": 2.1, "valence_top_at": "zone-boundary point k = (0, 0.5, 1)", "conduction_bottom_at": "zone-boundary point k = (0, 0.5, 1)", "valence_spin_splitting_meV": 0, "valence_spin_splitting_coefficient_α_eV_Å": 0, "conduction_spin_splitting_meV": 0, "conduction_spin_splitting_coefficient_α_eV_Å": 0}, "structure": {"cell": {"a": 10.186, "c": 21.113}, "sites": [["N", "6c", 0, 0, 0.1894], ["N", "6c", 0, 0, 0.3068], ["H", "6c", 0, 0, 0.1405], ["H", "6c", 0, 0, 0.3556], ["H", "36i", 0.0216, 0.2163, 0.6961], ["H", "36i", 0.0193, 0.2141, 0.8074], ["Pt", "3a", 0, 0, 0], ["Pt", "3b", 0, 0, 0.5], ["C", "18h", 0.0804, 0.9196, 0.7882], ["C", "18h", 0.0805, 0.9195, 0.7157], ["Cl", "18h", 0.1074, 0.8926, 0.0645], ["Cl", "18h", 0.1068, 0.8932, 0.4352]], "relaxed_in": "r²SCAN+rVV10", "starting_structure": "a measured one from the Crystallography Open Database"}, "ground_state": {"method": "r²SCAN+rVV10", "program": "dft", "energy_above_hull_meV_per_atom": 128, "magnetic_order": "none"}, "notes_on_the_results": {"notes": ["Without the coupling, the valence edge at the zone-boundary point k = (0, 0.5, 1) has three levels within 167 meV. With it, the second pair of levels there lies 272 meV lower than the first, and the third 336 meV lower. The closest fit to one threefold level has a split-off energy of 280 meV, with the reverse of the coupling's sign in p orbitals. That doesn't count as a value, since without the coupling another level lies only 6.9 meV beyond them, and may be among those pairs.", "Without the coupling, the conduction edge isn't a threefold level that lies clear of the other bands, so it gets no split-off energy."]}, "run_times": {"this_property": ["r²SCAN single point, 2 runs (58 atoms): 7 s (3×3×3 k-mesh) and 21 s (4×4×4 k-mesh) on 16 vCPUs (Intel Xeon).", "r²SCAN single point with band energies, 2 runs (58 atoms, 3×3×3 k-mesh): 6 s (bands at 5 k-points) and 13 s (bands at 24 k-points) on 16 vCPUs.", "r²SCAN+SOC single point with band energies (58 atoms, 3×3×3 k-mesh, with a search for the band edges over many further k-points): 49 s on 16 vCPUs (Intel Xeon).", "Together these used 26 vCPU-minutes."]}}